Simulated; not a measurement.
{"material": "monolayer ZrSe₃ on Td-MoTe₂", "family": "contacts to monolayer semiconductors", "design": {"channel": "ZrSe3", "contact": "Td-MoTe2", "face": null}, "method": "r²SCAN+rVV10 with PAW at 420 eV and 0.1 eV of Gaussian smearing relaxes one sheet on a slab at least 6.5 Å thick, from a structure that the learned potential PET-MAD has chosen and relaxed. A metal's values are the mean of two thicknesses. The free sheet's band edges are HSE06's, with spin–orbit shifts from r²SCAN in VASP.", "check_against_measurements": {"summary": "Against published spectra of 18 monolayers on clean conductors (such as those of Bruix et al.), hole barriers were 0.20 eV off (root mean square, and 0.64 at worst), and the change from one channel to another 0.13 eV off, while three monolayer transistors' electron barriers (Xing et al. and Liu et al.) were 0.16 to 0.63 eV under the calculated ones. The change from one contact to another is much less sure: in those spectra it was 0.23 eV off, no better than predicting no change (0.20), and in devices, mostly of thicker flakes that were calculated as one sheet, it was 0.34 eV off against 0.42, a gain that rests on one laboratory's series, with only 5 of 14 large calculated changes measured at half their size or more. One more measured contact gave no result, as its relaxation didn't settle. A later comparison, with one spectrum each of MoSSe, WSSe, PtTe₂, phosphorene, arsenene and PbI₂ (such as that of Sakano et al.), was worse: their hole barriers were 0.38 eV off (0.73 for phosphorene), and a change of channel 0.41 eV, against 0.73 for predicting none. Beyond those, only the dichalcogenides of Mo and W, PtSe₂, InSe and GaSe were compared. The other properties, the metallic compounds and most of the other contacts weren't.", "properties": {"electron barrier": {"bar": "missed, with an error of 0.23 eV in a change of contact in spectra, against 0.20 for predicting no change, though it met the bar in devices and, over all the spectra, for a change of channel", "least_change_taken_as_resolved": "0.45 eV"}, "hole barrier": {"bar": "missed, with an error of 0.23 eV in a change of contact in spectra, against 0.20 for predicting no change, though it met the bar in devices and, over all the spectra, for a change of channel", "least_change_taken_as_resolved": "0.45 eV"}}, "failed": {"a barrier's change between two contacts, against spectra": "an error in a change of 0.23 eV, against a bar of 0.40 and 0.20 for predicting no change, though it beat that against devices"}}, "no_result": "The atoms were still rearranging after 14 steps of relaxation.", "run_times": ["starting structure from the learned potential PET-MAD (188 atoms): 79 s on 16 vCPUs (AMD EPYC).", "r²SCAN+rVV10 relaxation in our DFT code, 3 runs (188 atoms): 5,560 to 6,109 s each on 60 vCPUs (AMD EPYC, Intel Xeon)."]}